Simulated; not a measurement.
{"material": "CaAl₂ on InGaP₂(001)", "family": "metallic compounds on III–V and II–VI semiconductors", "design": {"semiconductor": "InGaP2", "face": "(001)", "contact": "CaAl2"}, "name": "CaAl₂ on InGaP₂(001)", "semiconductor": "InGaP2", "semiconductor_face": "(001)", "contact": "CaAl2", "contact_structure": "relaxed from COD 1010450", "contact_space_group": "Fd-3m", "spin": "none, so any magnetic order is left out", "terminating_element": null, "segregated_element": null, "method": "Periodic cells of alternating semiconductor and contact, each with two interfaces and its own orientation of the contact, which takes the strain. The learned potential PET-MAD chose each cell's endings and arrangement. Our DFT code then relaxed all but the semiconductor's middle in r²SCAN (PAW, 480 eV). A barrier joins r²SCAN's Fermi level to the bulk's HSE06 band edges through the electrostatic potential in that middle, with spin–orbit coupling in the valence edge. It and the interface energy are means of the cell's two interfaces. The interface energy is against the bulk semiconductor and the strained contact, whose strain energy is the learned potential's, at the chemical potentials given, which are in the middle of any range that is left free, and against the pure element for any added atoms. That with no reservoir has each cell at the potentials that favour it least, of those that the two crystals allow with the difference between the two mixed elements held as given. A relaxation has settled once its forces are under 0.12 eV/Å and the next step promises under 0.03 eV, or once they are under 0.35 eV/Å and two steps have gained under 0.03 eV.", "check_against_measurements": {"summary": "This method failed its comparison with measurements on such contacts. Against 47 published barriers of cleanly laid contacts on III–V crystals, nearly all pure metals and two on an antimony-covered face, it was 0.30 eV off (root mean square), and 0.19 eV too low on average. The difference between two contacts on one crystal was 0.22 eV off, which is worse than the 0.17 eV of predicting none, though the difference between two semiconductors under one metal did beat that. These compounds, the ordered alloys and interface energies are unchecked. So these values are this method's, and aren't known to be a real contact's.", "properties": {}}, "notes": ["every interface is clean and at 0 K; the search lets the outer 3 to 4 Å of each crystal mix, which for a reactive metal can take up most or all of the contact, as that may be only 11 Å thick", "the search is short and can miss the lowest arrangement, and the barriers have no image lowering or band bending", "the k-mesh is shifted to leave out the zone's centre, so states at a band's very edge aren't sampled; a negative barrier means that the Fermi level lies in the band, and its size is rough", "VASP supplied the band edges' small steps from the k-mesh to the true extrema, and the spin–orbit shift", "the two mixed elements' chemical potentials differ as the energies of formation of InP and GaP do, or as nearly as the contact allows", "InGaP₂ is an ordered crystal, which stands for the alloy with equal parts"], "caution": "Some of these results are doubtful; see the notes after them.", "electron_barrier_eV": 0.36, "hole_barrier_eV": 1.37, "hse06_band_gap_eV": 1.73, "interface_energy_J_per_m2": -0.2, "interface_energy_with_no_reservoir_J_per_m2": 0.28, "values_are": "means over the cells", "cells_without_a_result": 0, "barrier_standard_error_eV": 0.11, "barrier_standard_error_is": "from the difference between a cell's two interfaces", "chemical_potentials_against_the_elements_eV": {"In": -0.35, "Ga": -0.64, "P": -0.35, "Ca": -0.55, "Al": -0.27}, "cells": [{"contact_face": "(100)", "contact_strains_percent": [0.3, 0.3], "area_angstrom2": 64.1, "formula": "Al27Ca18Ga16In16P36", "electron_barrier_eV": 0.45, "hole_barrier_eV": 1.29, "interface_energy_J_per_m2": -0.28, "rough_electron_barriers_at_the_semiconductors_upper_and_lower_faces_from_the_field_in_its_middle_eV": [0.25, 0.64], "k_mesh": [4, 4, 1], "largest_force_eV_per_angstrom": 0.059, "relaxation_settled": true, "thickest_mixed_layer_angstrom": 1.7, "contact_atoms": 45, "contact_atoms_over_3.6_angstrom_from_the_semiconductors": 28, "structure_from_the_learned_potential": {"lattice_angstrom": [[8.004, 0.0, 0.0], [0.0, 8.004, 0.0], [1.927, 0.541, 39.398]], "species": ["Al", "Al", "Al", "Al", "Ca", "Ca", "Al", "Al", "Al", "Al", "Ca", "P", "Ca", "P", "P", "P", "Ca", "In", "In", "In", "In", "P", "P", "P", "P", "Ga", "Ga", "Ga", "Ga", "P", "P", "P", "P", "In", "In", "In", "In", "P", "P", "P", "P", "Ga", "Ga", "Ga", "Ga", "P", "P", "P", "P", "In", "In", "In", "In", "P", "P", "P", "P", "Ga", "Ga", "Ga", "Ga", "P", "P", "P", "P", "In", "In", "In", "In", "P", "P", "P", "P", "Ga", "Ga", "Ga", "Ga", "P", "P", "P", "P", "Ca", "Ca", "Ca", "Al", "Al", "Al", "Ca", "Ca", "Al", "Al", "Al", "Al", "Ca", "Ca", "Al", "Al", "Al", "Al", "Ca", "Ca", "Al", "Al", "Al", "Al", "Ca", "Ca", "Al", "Al", "Al", "Al", "Ca", "Ca"], "cartesian_positions_angstrom": [[5.369, 6.782, -15.899], [3.431, 0.794, -15.869], [1.396, 2.822, -15.862], [7.437, 4.88, -15.779], [6.404, 1.805, -15.012], [2.386, 5.82, -14.939], [3.47, 2.891, -14.147], [5.356, 4.764, -14.094], [1.368, 0.828, -13.868], [7.839, 6.638, -13.167], [4.519, 7.627, -12.664], [7.198, 0.89, -12.522], [0.429, 3.498, -12.483], [2.037, 5.86, -12.195], [2.776, 1.797, -12.161], [6.243, 5.257, -11.939], [3.917, 4.043, -10.843], [6.17, 1.344, -10.007], [1.872, 6.633, -9.793], [5.985, 6.57, -9.672], [2.03, 1.368, -9.677], [4.143, 2.064, -8.442], [3.915, 5.927, -8.365], [7.994, 2.021, -8.361], [7.981, 6.006, -8.276], [0.003, 0.022, -6.988], [-0.022, 3.992, -7.026], [4.026, 8.018, -7.061], [3.996, 3.974, -7.0], [6.0, 0.005, -5.721], [5.997, 4.001, -5.708], [2.033, 8.017, -5.735], [1.985, 3.988, -5.719], [6.003, 6.003, -4.164], [6.003, 2.001, -4.164], [2.001, 6.003, -4.164], [2.001, 2.001, -4.164], [8.004, 6.003, -2.616], [0.0, 2.001, -2.616], [4.002, 6.003, -2.616], [4.002, 2.001, -2.616], [0.0, 0.0, -1.308], [0.0, 4.002, -1.308], [4.002, 8.004, -1.308], [4.002, 4.002, -1.308], [6.003, 0.0, 0.0], [6.003, 4.002, 0.0], [2.001, 8.004, 0.0], [2.001, 4.002, 0.0], [6.003, 6.003, 1.549], [6.003, 2.001, 1.549], [2.001, 6.003, 1.549], [2.001, 2.001, 1.549], [8.004, 6.003, 3.098], [0.0, 2.001, 3.098], [4.002, 6.003, 3.098], [4.002, 2.001, 3.098], [0.0, 0.0, 4.406], [0.0, 4.002, 4.406], [4.002, 8.004, 4.406], [4.002, 4.002, 4.406], [6.003, 0.014, 5.731], [6.001, 3.99, 5.732], [2.006, 8.013, 5.731], [2.0, 3.967, 5.708], [1.998, 5.975, 7.198], [5.984, 6.008, 7.238], [2.044, 2.004, 7.287], [5.957, 2.003, 7.288], [0.013, 5.952, 8.782], [3.968, 5.996, 8.779], [8.004, 1.988, 8.818], [3.997, 2.018, 8.923], [0.089, 7.951, 10.026], [7.979, 3.984, 10.118], [3.888, 7.903, 10.136], [4.14, 4.129, 10.177], [5.901, 7.922, 11.417], [1.97, 0.034, 11.604], [2.078, 4.094, 11.611], [6.097, 4.067, 11.629], [7.702, 1.772, 12.337], [4.081, 2.1, 12.396], [0.13, 6.054, 12.474], [3.275, 5.391, 13.577], [5.3, 7.275, 13.647], [1.444, 3.415, 13.921], [6.275, 4.28, 14.562], [2.272, 0.298, 14.561], [7.288, 7.331, 15.487], [5.313, 1.294, 15.499], [1.352, 5.438, 15.577], [3.427, 3.363, 15.578], [0.329, 2.335, 16.552], [4.334, 6.349, 16.579], [7.331, 5.366, 17.516], [1.328, 7.368, 17.541], [3.356, 1.333, 17.518], [5.353, 3.337, 17.54], [2.337, 4.347, 18.548], [6.347, 0.343, 18.524], [3.344, 7.352, 19.551], [5.339, 5.349, 19.525], [7.349, 3.353, 19.518], [1.347, 1.354, 19.548], [4.342, 2.338, 20.518], [0.35, 6.356, 20.533], [3.313, 5.349, 21.545], [5.345, 7.345, 21.529], [7.344, 1.335, 21.513], [1.355, 3.358, 21.52], [6.339, 4.345, 22.451], [2.347, 0.343, 22.563]]}, "structure_relaxed_in_r2scan": {"lattice_angstrom": [[8.004, 0.0, 0.0], [0.0, 8.004, 0.0], [1.938, 0.561, 39.381]], "species": ["Al", "Al", "Al", "Al", "Ca", "Ca", "Al", "Al", "Al", "Al", "Ca", "P", "Ca", "P", "P", "P", "Ca", "In", "In", "In", "In", "P", "P", "P", "P", "Ga", "Ga", "Ga", "Ga", "P", "P", "P", "P", "In", "In", "In", "In", "P", "P", "P", "P", "Ga", "Ga", "Ga", "Ga", "P", "P", "P", "P", "In", "In", "In", "In", "P", "P", "P", "P", "Ga", "Ga", "Ga", "Ga", "P", "P", "P", "P", "In", "In", "In", "In", "P", "P", "P", "P", "Ga", "Ga", "Ga", "Ga", "P", "P", "P", "P", "Ca", "Ca", "Ca", "Al", "Al", "Al", "Ca", "Ca", "Al", "Al", "Al", "Al", "Ca", "Ca", "Al", "Al", "Al", "Al", "Ca", "Ca", "Al", "Al", "Al", "Al", "Ca", "Ca", "Al", "Al", "Al", "Al", "Ca", "Ca"], "cartesian_positions_angstrom": [[5.357, 6.789, -15.923], [3.407, 0.794, -15.882], [1.387, 2.818, -15.892], [7.439, 4.856, -15.817], [6.394, 1.81, -15.008], [2.378, 5.828, -14.931], [3.434, 2.907, -14.152], [5.373, 4.785, -14.114], [1.421, 0.827, -13.894], [7.836, 6.637, -13.216], [4.52, 7.648, -12.659], [7.243, 0.884, -12.548], [0.416, 3.504, -12.524], [2.047, 5.849, -12.195], [2.771, 1.81, -12.148], [6.257, 5.263, -11.957], [3.948, 4.039, -10.872], [6.156, 1.378, -10.072], [1.864, 6.638, -9.808], [5.983, 6.596, -9.712], [2.029, 1.37, -9.678], [4.134, 2.053, -8.412], [3.918, 5.933, -8.366], [7.974, 2.015, -8.361], [7.967, 6.005, -8.276], [0.003, 0.022, -6.994], [-0.029, 3.99, -7.04], [4.024, 8.014, -7.066], [3.991, 3.976, -7.011], [5.997, 0.002, -5.705], [5.993, 4.003, -5.702], [2.029, 8.012, -5.719], [1.977, 3.99, -5.716], [6.003, 6.003, -4.164], [6.003, 2.001, -4.164], [2.001, 6.003, -4.164], [2.001, 2.001, -4.164], [8.004, 6.003, -2.616], [0.0, 2.001, -2.616], [4.002, 6.003, -2.616], [4.002, 2.001, -2.616], [0.0, 0.0, -1.308], [0.0, 4.002, -1.308], [4.002, 8.004, -1.308], [4.002, 4.002, -1.308], [6.003, 0.0, 0.0], [6.003, 4.002, 0.0], [2.001, 8.004, 0.0], [2.001, 4.002, 0.0], [6.003, 6.003, 1.549], [6.003, 2.001, 1.549], [2.001, 6.003, 1.549], [2.001, 2.001, 1.549], [8.004, 6.003, 3.098], [0.0, 2.001, 3.098], [4.002, 6.003, 3.098], [4.002, 2.001, 3.098], [0.0, 0.0, 4.406], [0.0, 4.002, 4.406], [4.002, 8.004, 4.406], [4.002, 4.002, 4.406], [6.0, 0.013, 5.716], [5.997, 3.992, 5.722], [2.006, 8.013, 5.722], [2.001, 3.969, 5.704], [1.996, 5.976, 7.216], [5.992, 6.01, 7.248], [2.043, 1.999, 7.304], [5.949, 1.998, 7.296], [0.009, 5.95, 8.777], [3.976, 6.003, 8.771], [7.994, 1.98, 8.787], [3.999, 2.021, 8.914], [0.063, 7.954, 10.022], [8.015, 3.973, 10.124], [3.893, 7.912, 10.146], [4.121, 4.13, 10.187], [5.908, 7.921, 11.436], [1.955, 0.047, 11.578], [2.06, 4.091, 11.6], [6.102, 4.066, 11.621], [7.718, 1.799, 12.34], [4.07, 2.114, 12.417], [0.175, 6.042, 12.493], [3.317, 5.365, 13.735], [5.336, 7.298, 13.688], [1.465, 3.421, 13.913], [6.281, 4.28, 14.579], [2.282, 0.293, 14.589], [7.309, 7.316, 15.545], [5.311, 1.312, 15.536], [1.33, 5.418, 15.595], [3.422, 3.331, 15.604], [0.322, 2.326, 16.57], [4.346, 6.355, 16.62], [7.329, 5.357, 17.537], [1.324, 7.382, 17.557], [3.354, 1.334, 17.535], [5.363, 3.346, 17.566], [2.34, 4.354, 18.528], [6.35, 0.349, 18.541], [3.342, 7.368, 19.575], [5.336, 5.346, 19.53], [7.352, 3.366, 19.515], [1.358, 1.363, 19.551], [4.345, 2.358, 20.513], [0.348, 6.359, 20.519], [3.32, 5.362, 21.528], [5.342, 7.354, 21.503], [7.346, 1.359, 21.51], [1.345, 3.359, 21.506], [6.338, 4.362, 22.457], [2.349, 0.357, 22.548]]}}, {"contact_face": "(111)", "contact_strains_percent": [0.3, -3.5], "area_angstrom2": 80.1, "formula": "Al38Ca24Ga20In20P46", "electron_barrier_eV": 0.28, "hole_barrier_eV": 1.46, "interface_energy_J_per_m2": -0.12, "rough_electron_barriers_at_the_semiconductors_upper_and_lower_faces_from_the_field_in_its_middle_eV": [0.38, 0.18], "k_mesh": [6, 2, 1], "largest_force_eV_per_angstrom": 0.055, "relaxation_settled": true, "thickest_mixed_layer_angstrom": 2.6, "contact_atoms": 62, "contact_atoms_over_3.6_angstrom_from_the_semiconductors": 42, "structure_from_the_learned_potential": {"lattice_angstrom": [[4.002, 4.002, 0.0], [-12.006, 8.004, 0.0], [0.057, -0.034, 41.225]], "species": ["Al", "Al", "Al", "Al", "Al", "Al", "Al", "Al", "Al", "Ca", "Ca", "P", "Al", "Ca", "Al", "Ca", "Al", "Ca", "P", "P", "Ca", "P", "P", "P", "In", "In", "In", "In", "In", "P", "P", "P", "P", "P", "Ga", "Ga", "Ga", "Ga", "Ga", "P", "P", "P", "P", "P", "In", "In", "In", "In", "In", "P", "P", "P", "P", "P", "Ga", "Ga", "Ga", "Ga", "Ga", "P", "P", "P", "P", "P", "In", "In", "In", "In", "In", "P", "P", "P", "P", "P", "Ga", "Ga", "Ga", "Ga", "Ga", "P", "P", "P", "P", "P", "In", "In", "In", "In", "In", "P", "P", "P", "P", "P", "Ga", "Ga", "Ga", "Ga", "Ga", "P", "P", "P", "P", "P", "Ca", "Ca", "Ca", "Al", "Al", "Ca", "Ca", "Ca", "Al", "Al", "Al", "Al", "Al", "Al", "Al", "Al", "Al", "Ca", "Ca", "Ca", "Al", "Al", "Al", "Ca", "Ca", "Ca", "Al", "Al", "Al", "Al", "Al", "Al", "Al", "Al", "Al", "Ca", "Ca", "Ca", "Al", "Al", "Al", "Ca", "Ca", "Ca"], "cartesian_positions_angstrom": [[-7.905, 11.335, -16.595], [-9.878, 9.296, -16.418], [-7.246, 8.627, -16.338], [-6.607, 6.006, -16.127], [-1.944, 7.383, -16.038], [-0.448, 1.948, -16.157], [-1.192, 4.737, -16.052], [-3.252, 2.69, -16.03], [-4.603, 8.002, -15.762], [1.816, 3.808, -14.502], [-9.791, 6.741, -14.517], [-8.379, 9.308, -14.283], [-1.63, 3.18, -14.034], [-4.088, 5.379, -13.867], [-3.904, 8.721, -13.116], [-0.268, 5.892, -12.844], [-7.701, 7.415, -12.686], [0.118, 1.805, -12.152], [-5.97, 4.028, -11.84], [-2.153, 3.906, -11.714], [-7.961, 10.23, -11.735], [-5.766, 8.116, -11.528], [1.902, 4.015, -11.497], [-9.782, 7.989, -11.348], [-5.92, 5.94, -10.084], [-2.138, 6.033, -10.094], [-2.193, 2.051, -9.88], [-5.742, 10.006, -9.7], [1.933, 2.07, -9.604], [-4.014, 5.998, -8.414], [-0.172, 6.025, -8.399], [-7.919, 10.025, -8.32], [-0.162, 2.015, -8.306], [-7.77, 5.983, -8.286], [-7.944, 8.001, -6.998], [-4.026, 4.016, -7.063], [-3.948, 7.962, -7.025], [-0.012, 0.012, -6.981], [-0.067, 4.055, -7.025], [-9.983, 8.009, -5.744], [-1.978, 7.995, -5.719], [-5.952, 8.012, -5.727], [1.962, 3.999, -5.745], [-2.043, 3.999, -5.735], [-6.003, 10.005, -4.164], [-2.001, 6.003, -4.164], [-6.003, 6.003, -4.164], [2.001, 2.001, -4.164], [-2.001, 2.001, -4.164], [-8.004, 6.003, -2.616], [0.0, 6.003, -2.616], [-4.002, 6.003, -2.616], [-8.004, 10.005, -2.616], [0.0, 2.001, -2.616], [-8.004, 8.004, -1.308], [-4.002, 4.002, -1.308], [-4.002, 8.004, -1.308], [0.0, 0.0, -1.308], [0.0, 4.002, -1.308], [-10.005, 8.004, 0.0], [-2.001, 8.004, 0.0], [-6.003, 8.004, 0.0], [2.001, 4.002, 0.0], [-2.001, 4.002, 0.0], [-6.003, 10.005, 1.549], [-2.001, 6.003, 1.549], [-6.003, 6.003, 1.549], [2.001, 2.001, 1.549], [-2.001, 2.001, 1.549], [-8.004, 6.003, 3.098], [0.0, 6.003, 3.098], [-4.002, 6.003, 3.098], [-8.004, 10.005, 3.098], [0.0, 2.001, 3.098], [-8.004, 8.004, 4.406], [-4.002, 4.002, 4.406], [-4.002, 8.004, 4.406], [0.0, 0.0, 4.406], [0.0, 4.002, 4.406], [-10.003, 8.011, 5.732], [-2.007, 7.98, 5.718], [-6.006, 7.989, 5.721], [2.014, 4.02, 5.722], [-2.002, 3.993, 5.716], [-6.023, 9.995, 7.24], [-6.0, 5.978, 7.242], [2.01, 2.028, 7.252], [-2.022, 5.98, 7.263], [-1.983, 2.014, 7.277], [-8.017, 5.929, 8.793], [-0.01, 5.965, 8.798], [0.034, 2.089, 8.836], [-8.002, 10.017, 8.839], [-4.03, 5.9, 8.838], [-8.012, 7.942, 10.03], [-11.836, 8.109, 10.073], [-3.986, 7.906, 10.072], [-4.103, 3.858, 10.161], [0.003, 4.064, 10.211], [2.157, 4.321, 11.449], [-9.966, 7.963, 11.516], [-6.052, 7.914, 11.541], [-2.033, 4.144, 11.544], [-2.102, 7.928, 11.609], [-8.102, 9.942, 12.375], [-8.164, 5.907, 12.441], [-4.106, 5.811, 12.499], [-1.535, 2.36, 12.959], [1.322, 3.718, 13.557], [-0.871, 6.141, 13.603], [-11.235, 8.728, 13.986], [-6.086, 7.644, 14.33], [-2.14, 1.535, 15.532], [-2.817, 4.178, 15.598], [2.627, 2.803, 15.652], [-3.403, 6.861, 15.668], [-5.425, 4.851, 15.672], [-8.046, 5.527, 15.752], [-8.714, 8.186, 15.755], [-6.75, 10.201, 15.758], [-0.209, 3.487, 15.668], [0.551, 0.863, 17.404], [-6.063, 7.506, 17.53], [-0.771, 6.169, 17.325], [-9.189, 6.629, 18.023], [-3.853, 5.268, 17.98], [1.424, 3.964, 17.937], [-8.325, 9.755, 18.605], [-2.95, 8.371, 18.64], [-1.679, 3.064, 18.595], [-7.632, 7.031, 20.357], [-2.307, 5.718, 20.378], [2.993, 4.421, 20.287], [-10.317, 7.724, 20.289], [-4.95, 6.363, 20.379], [0.333, 5.084, 20.36], [-5.622, 9.039, 20.356], [-4.302, 3.721, 20.389], [0.995, 2.417, 20.296], [-8.302, 9.7, 21.986], [-2.959, 8.357, 22.138], [-1.664, 3.106, 22.146], [-6.085, 7.422, 22.67], [-0.765, 6.222, 22.835], [0.564, 0.863, 22.515], [-9.167, 6.545, 23.234], [-3.872, 5.328, 23.498], [1.467, 3.983, 23.255]]}, "structure_relaxed_in_r2scan": {"lattice_angstrom": [[4.002, 4.002, 0.0], [-12.006, 8.004, 0.0], [0.09, 0.038, 40.885]], "species": ["Al", "Al", "Al", "Al", "Al", "Al", "Al", "Al", "Al", "Ca", "Ca", "P", "Al", "Ca", "Al", "Ca", "Al", "Ca", "P", "P", "Ca", "P", "P", "P", "In", "In", "In", "In", "In", "P", "P", "P", "P", "P", "Ga", "Ga", "Ga", "Ga", "Ga", "P", "P", "P", "P", "P", "In", "In", "In", "In", "In", "P", "P", "P", "P", "P", "Ga", "Ga", "Ga", "Ga", "Ga", "P", "P", "P", "P", "P", "In", "In", "In", "In", "In", "P", "P", "P", "P", "P", "Ga", "Ga", "Ga", "Ga", "Ga", "P", "P", "P", "P", "P", "In", "In", "In", "In", "In", "P", "P", "P", "P", "P", "Ga", "Ga", "Ga", "Ga", "Ga", "P", "P", "P", "P", "P", "Ca", "Ca", "Ca", "Al", "Al", "Ca", "Ca", "Ca", "Al", "Al", "Al", "Al", "Al", "Al", "Al", "Al", "Al", "Ca", "Ca", "Ca", "Al", "Al", "Al", "Ca", "Ca", "Ca", "Al", "Al", "Al", "Al", "Al", "Al", "Al", "Al", "Al", "Ca", "Ca", "Ca", "Al", "Al", "Al", "Ca", "Ca", "Ca"], "cartesian_positions_angstrom": [[-7.883, 11.366, -16.301], [-9.909, 9.353, -16.288], [-7.304, 8.672, -16.277], [-6.72, 6.018, -15.78], [-1.977, 7.394, -15.775], [-0.497, 1.981, -16.021], [-1.183, 4.771, -15.902], [-3.298, 2.664, -15.908], [-4.66, 8.058, -15.762], [1.698, 3.88, -14.436], [-9.524, 7.04, -14.226], [-8.28, 9.797, -14.369], [-1.713, 3.23, -13.964], [-4.085, 5.335, -13.816], [-3.662, 8.652, -13.304], [-0.303, 5.9, -12.774], [-6.434, 7.742, -13.819], [0.048, 1.682, -12.181], [-5.933, 4.016, -11.768], [-2.155, 3.876, -11.657], [-7.983, 9.926, -11.721], [-5.621, 8.133, -11.61], [1.86, 3.915, -11.488], [-9.951, 7.966, -11.338], [-5.946, 6.016, -10.141], [-2.155, 6.018, -10.063], [-2.207, 1.956, -9.891], [-5.714, 10.016, -9.76], [1.877, 1.972, -9.626], [-4.051, 5.999, -8.404], [-0.175, 6.007, -8.371], [-7.936, 9.984, -8.353], [-0.19, 1.994, -8.276], [-7.774, 5.988, -8.284], [-7.964, 8.0, -7.011], [-4.042, 4.011, -7.072], [-3.968, 7.965, -7.039], [-0.027, -0.032, -7.005], [-0.083, 4.031, -7.016], [-9.999, 8.003, -5.732], [-1.996, 7.997, -5.711], [-5.969, 8.01, -5.714], [1.952, 3.993, -5.729], [-2.062, 4.002, -5.715], [-6.003, 10.005, -4.164], [-2.001, 6.003, -4.164], [-6.003, 6.003, -4.164], [2.001, 2.001, -4.164], [-2.001, 2.001, -4.164], [-8.004, 6.003, -2.616], [0.0, 6.003, -2.616], [-4.002, 6.003, -2.616], [-8.004, 10.005, -2.616], [0.0, 2.001, -2.616], [-8.004, 8.004, -1.308], [-4.002, 4.002, -1.308], [-4.002, 8.004, -1.308], [0.0, 0.0, -1.308], [0.0, 4.002, -1.308], [-10.005, 8.004, 0.0], [-2.001, 8.004, 0.0], [-6.003, 8.004, 0.0], [2.001, 4.002, 0.0], [-2.001, 4.002, 0.0], [-6.003, 10.005, 1.549], [-2.001, 6.003, 1.549], [-6.003, 6.003, 1.549], [2.001, 2.001, 1.549], [-2.001, 2.001, 1.549], [-8.004, 6.003, 3.098], [0.0, 6.003, 3.098], [-4.002, 6.003, 3.098], [-8.004, 10.005, 3.098], [0.0, 2.001, 3.098], [-8.004, 8.004, 4.406], [-4.002, 4.002, 4.406], [-4.002, 8.004, 4.406], [0.0, 0.0, 4.406], [0.0, 4.002, 4.406], [-10.004, 7.979, 5.718], [-2.006, 7.952, 5.716], [-6.006, 7.965, 5.712], [2.001, 3.969, 5.71], [-2.005, 3.966, 5.707], [-6.028, 9.964, 7.261], [-6.002, 5.949, 7.26], [2.0, 1.972, 7.281], [-2.022, 5.942, 7.284], [-2.013, 1.961, 7.263], [-8.017, 5.89, 8.8], [-0.008, 5.874, 8.808], [-0.015, 1.956, 8.805], [-8.004, 9.966, 8.84], [-4.03, 5.846, 8.838], [-8.034, 7.904, 10.055], [-11.933, 8.023, 10.152], [-4.003, 7.855, 10.087], [-4.116, 3.782, 10.164], [-0.019, 3.907, 10.182], [2.014, 3.707, 11.438], [-9.977, 7.851, 11.528], [-6.029, 7.853, 11.553], [-2.03, 4.054, 11.467], [-2.095, 7.888, 11.575], [-8.043, 9.872, 12.489], [-8.118, 5.871, 12.478], [-4.068, 5.754, 12.558], [-1.692, 3.083, 13.533], [1.543, 4.322, 13.617], [-0.908, 6.325, 13.756], [-11.229, 9.083, 13.814], [-6.04, 7.701, 14.392], [-2.105, 1.722, 15.732], [-2.837, 4.376, 15.574], [2.695, 2.971, 15.63], [-3.375, 7.029, 15.761], [-5.446, 4.953, 15.746], [-8.025, 5.648, 15.742], [-8.683, 8.348, 15.668], [-6.713, 10.337, 15.707], [-0.103, 3.698, 15.584], [0.606, 1.004, 17.304], [-6.063, 7.658, 17.502], [-0.77, 6.347, 17.366], [-9.167, 6.766, 17.957], [-3.859, 5.426, 17.961], [1.505, 4.104, 17.962], [-8.268, 9.866, 18.54], [-2.932, 8.491, 18.647], [-1.616, 3.211, 18.543], [-7.627, 7.148, 20.269], [-2.292, 5.827, 20.334], [3.043, 4.554, 20.192], [-10.288, 7.848, 20.208], [-4.929, 6.491, 20.313], [0.35, 5.232, 20.242], [-5.598, 9.186, 20.278], [-4.26, 3.855, 20.324], [1.04, 2.547, 20.191], [-8.294, 9.867, 21.843], [-2.962, 8.5, 22.039], [-1.646, 3.232, 22.027], [-6.072, 7.584, 22.509], [-0.768, 6.342, 22.691], [0.571, 1.01, 22.359], [-9.134, 6.678, 23.115], [-3.866, 5.409, 23.335], [1.505, 4.092, 23.099]]}}], "notes_on_the_results": {"notes": ["in cells 1 and 2 the two interfaces together are rich in the semiconductor's anions, as the search could choose among a face's endings and add atoms; a real contact with fewer to draw on could have another barrier", "in all of its cells the two crystals have mixed, so the interface isn't abrupt: the barrier there is that of the mixed layer found, and not of the contact's own crystal and face, and the interface energy includes the heat of that reaction, as far as this thin cell and short search let it go", "the search could add or remove atoms at the chemical potentials given, as if from a reservoir, and the interface energy includes what that gained; had the two crystals been their only source, with pure elements left over or the alloy's proportions shifted, the same cells would give 0.28 J/m², or less if those elements reacted in turn", "along (001) this ordered alloy is a stack of pure planes, and the search tried only three of each face's four endings, so which parent compound's layer meets the contact, and a surplus of up to a plane, may come from that limit or from only a slight preference"]}, "run_times": ["structure search with the learned potential PET-MAD, 2 runs (113 to 148 atoms): 693 to 804 s each on 16 vCPUs (AMD EPYC).", "r²SCAN relaxation in our DFT code, 2 runs (113 to 148 atoms): 110 to 739 s each on 16 vCPUs (Intel Xeon).", "r²SCAN single point in our DFT code (113 atoms): 461 s on 16 vCPUs (Intel Xeon).", "r²SCAN single point in our DFT code (148 atoms): 365 s on 16 vCPUs (AMD EPYC)."]}